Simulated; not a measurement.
{"fragment": "Mo(CH3NCH2)(N(CH3)2)3", "formula": "MoC8H23N4", "covered_by": "Si*, 25 in the cell, or 14.3 a nm²", "face": "Mo(110)", "about": "Part of a network of reactions for the thermal atomic layer deposition of Mo on itself. The slab was cut from the crystal at rev-vdW-DF2's lattice (a = 3.149 Å), and is 6.7 Å thick, with its lowest 50% of atoms held. In rev-vdW-DF2's tests of this slab with Cl, CO and an adatom, a finer k-mesh than the energies' moved an energy of adsorption by up to 0.03 eV (1.5%), a wider cell (where the site was the same) by 0.02 eV (0.8%), and more held layers by 0.02 eV (0.9%), where the percentages are of those energies' mean size. ", "method": "Plane-wave PAW DFT in our DFT code. rev-vdW-DF2 made the structures and vibrations, from starts that learned potentials proposed, and r²SCAN+rVV10, optB88-vdW and RPBE are single points on those structures. optB88-vdW is close kin to rev-vdW-DF2, so their agreement shows little. RPBE has no dispersion, so it binds large fragments too weakly, to the slab and to each other. A star marks what is adsorbed. Energies are electronic, with no zero-point energy unless they say so. PET-MAD ran with D3 dispersion. The slab is Mo100, with its lowest 50 atoms held, in a cell of 1.75 nm² by 27.5 Å, with a dipole correction. Its k-mesh is 2×2 shifted for structures and 3×3 for energies, which are extrapolated from a Gaussian smearing of 0.2 eV. Each energy had a search for lower electronic states. rev-vdW-DF2's also tested for a magnet, and the other methods have spin only where it found one. In a bond or a structure the slab's atoms are marked (s) and the layer's (l), and z is from the slab's highest atom under the layer alone. Atoms count as bonded within 1.22 times the sum of their covalent radii plus 0.1 Å, and hollows of different stacking aren't told apart. Wavenumbers are with the slab held still, so by the reduced mass the stretch of a bond to one of its atoms is too low, by up to about half where that atom is much the lighter. The layer is held still too, so the stretch of a heavy atom's bond to one of its light atoms can be several times too low. The layer serves as the surface. Its atoms stay near their places in the lowest arrangement found in which all touch the slab, and none of the slab's moves by over about 1.8 Å. Each energy is taken against that layer alone. Whatever the equation names is added to the whole layer. Whether such a layer would form, or last at a process's temperature, isn't tested here.", "the_layer_alone_in_rev-vdW-DF2": {"copies_by_their_bonds": {"Si to 3 Mo": 17, "Si to 4 Mo": 5, "Si to 2 Mo": 3}, "contacts_of_bonding_length_between_copies": {"Si–Si": 42}}, "known_errors": ["Against 9 binding energies of H, O and small molecules on Ru, Rh and Ir, derived from measurements, the mean absolute error was 0.33 eV (29% of the mean size) in rev-vdW-DF2, 0.49 (43%) in r²SCAN+rVV10, 0.33 (29%) in optB88-vdW and 0.29 (25%) in RPBE. In rev-vdW-DF2, all of them were too strong. RPBE's error is mostly that of NH₃ and two alkanes, which it binds too weakly or not at all. In rev-vdW-DF2, 7 differences between them of over 0.2 eV (0.61 on average) were 25% off, and 100% had the right sign. So rev-vdW-DF2 missed our pass mark (0.2 eV and 25%, with differences under 50% off and 85% right in sign). Trends between faces are barely tested. No measured case had a halogen, a precursor or a large ligand, or was on Mo or a compound.", "In all 26 whole reactions that were checked against tabulated enthalpies (of metal halides, carbonyls and RuO₄), all four methods put the way from the gaseous precursor to the film too far uphill, by a mean 1.6 to 1.9 eV a molecule (47% to 57% of the mean size). Their spread doesn't show this error, and how it's shared among the steps is unknown.", "That check is of clean faces. Among spectators only two values were checked, water's binding among O on Ru and CO's barrier to burning among O on Rh (with 0.44 of a layer, against the measured 0.5), and the mean absolute error was 0.18 eV (20% of the mean size) in rev-vdW-DF2, 0.33 (37%) in r²SCAN+rVV10, 0.18 (21%) in optB88-vdW and 0.27 (30%) in RPBE. These are too few for a pass.", "A lower arrangement may exist. A fragment that is no step's reactant has seldom had such a start.", "Of 161 random states and tops on covered faces, a search twice as long from another seed found one lower by over 0.1 eV for 29 (18%), by 1.12 eV at most, and only a higher one for 25. It found one for 1 of the 2 that had none.", "In 14 random cases with no spin in the narrower cells, VASP's r²SCAN+rVV10 gave the saddles' heights over their two ends within 0.008 eV of this program's on average (1.0% of their mean size), and 0.04 eV at worst."], "search": "The learned potential PET-MAD relaxed 112 starts, and then 96 changes to the lowest. Another learned potential relaxed the lowest again, with more starts. DFT relaxed 4 of the proposed structures.", "reaction": "Mo(solid) + 8 CH4(g) + 4 NH3(g) → Mo(CH3NCH2)(N(CH3)2)3* + 10.5 H2(g)", "its_energy_eV": {"covered": {"rev-vdW-DF2": 6.64, "r²SCAN+rVV10": 7.42, "optB88-vdW": 6.33, "RPBE": 11.28, "range": "4.95 eV, 63% of their mean size (1.09 eV without RPBE)", "signs": "agree"}, "clean": {"rev-vdW-DF2": 4.69, "r²SCAN+rVV10": 5.35, "optB88-vdW": 4.45, "RPBE": 9.92}}, "rise_from_the_clean_face_eV": {"rev-vdW-DF2": 1.95, "r²SCAN+rVV10": 2.07, "optB88-vdW": 1.88, "RPBE": 1.36, "range": "0.71 eV, 39% of their mean size (0.19 eV without RPBE)", "signs": "agree"}, "in_rev-vdW-DF2": {"bonded": "Mo to 4 Si; C to 1 Si; N to 1 Si (×2)", "bonded_on_the_clean_face": "Mo to 4 Mo; C to 3 Mo; H to 1 Mo; N to 1 Mo (×3); C to 1 Mo", "bonds_to_the_slab_Å": {"Mo1–Si(l)": [2.56, 2.66, 2.69, 2.81], "C2–Si(l)": [1.95], "N5–Si(l)": [1.86], "N32–Si(l)": [1.89]}, "own_bonds_Å": {"Mo1–N5": 2.35, "C2–N5": 1.5, "N5–C6": 1.48, "Mo1–N14": 2.0, "C10–N14": 1.46, "N14–C15": 1.46, "Mo1–N23": 2.03, "C19–N23": 1.46, "N23–C24": 1.45, "Mo1–N32": 2.26, "C28–N32": 1.47, "N32–C33": 1.48}, "bader_charge_e": -1.25, "bader_charges_e": {"Mo1": 1.38, "C2": -0.35, "N5": -1.33, "C6": 0.3, "C10": 0.32, "N14": -1.01, "C15": 0.33, "C19": 0.32, "N23": -1.0, "C24": 0.33, "C28": 0.3, "N32": -1.32, "C33": 0.29}, "work_function_eV": {"the_layer_alone": 4.99, "with_it": 3.82}, "structure_Å": "Mo1 0.00 0.00 4.05; C2 1.39 3.06 3.71; H3 0.30 3.22 3.65; H4 1.76 3.52 4.64; N5 1.69 1.59 3.71; C6 2.89 1.34 4.55; H7 3.67 2.10 4.36; H8 3.31 0.36 4.35; H9 2.61 1.40 5.61; C10 -2.09 1.95 5.28; H11 -1.99 3.05 5.18; H12 -2.67 1.60 4.42; H13 -2.65 1.76 6.21; N14 -0.77 1.33 5.33; C15 -0.03 1.93 6.43; H16 0.10 3.02 6.28; H17 0.96 1.48 6.54; H18 -0.58 1.80 7.38; C19 0.83 -1.16 6.74; H20 -0.15 -0.71 6.95; H21 0.81 -2.22 7.06; H22 1.59 -0.66 7.37; N23 1.18 -1.04 5.33; C24 2.38 -1.83 5.09; H25 3.19 -1.55 5.80; H26 2.75 -1.70 4.07; H27 2.18 -2.91 5.24; C28 -2.82 -1.21 5.06; H29 -3.55 -2.03 5.03; H30 -3.28 -0.32 4.61; H31 -2.57 -0.98 6.11; N32 -1.59 -1.59 4.34; C33 -1.13 -2.88 4.90; H34 -1.90 -3.65 4.73; H35 -0.97 -2.78 5.98; H36 -0.20 -3.21 4.42; Si(l) -1.07 1.04 1.97; Si(l) 1.58 1.00 1.95; Si(l) -1.61 -1.46 2.45; Si(l) 0.88 -1.52 2.06; Si(l) 2.28 3.84 2.16"}, "doubts": ["Some of these results are doubtful; see the notes after them."], "notes_on_the_results": {"doubts": ["In rev-vdW-DF2 1 of 4 starts of Mo(CH3NCH2)(N(CH3)2)3* didn't stay as they were. The lowest of those moved an atom of the surface by 1.9 Å, 0.32 eV above the given state."]}, "run_times": ["a search for a fragment's layers with the learned potential PET-MAD (137 atoms): 3,176 s on 16 vCPUs (AMD EPYC).", "anneals by molecular dynamics, and relaxations with a learned potential, and not DFT, 3 runs (125 to 130 atoms): 106 to 159 s each on one shared H100.", "relaxations with a learned potential, and not DFT, 4 runs (125 to 161 atoms): 2 to 32 s each on one shared H100.", "rev-vdW-DF2 relaxation of a slab in our DFT code, 20 runs (125 to 161 atoms): 150 to 1,792 s each on 16 vCPUs (AMD EPYC, Intel Xeon).", "rev-vdW-DF2 single point on a slab in our DFT code, with a search for lower electronic states, 2 runs (125 atoms): 64 to 1,086 s each on 16 vCPUs (AMD EPYC, Intel Xeon).", "a search for a fragment's poses with the learned potential PET-MAD (161 atoms): 1,832 s on 16 vCPUs (AMD EPYC).", "a run of our DFT code that needed more memory, 2 runs (125 to 161 atoms): 550 to 671 s each on 16 vCPUs (Intel Xeon).", "rev-vdW-DF2 single point on a slab in our DFT code, with a search for lower electronic states, 2 runs (125 to 161 atoms): 283 to 1,230 s each on 32 vCPUs (AMD EPYC, Intel Xeon).", "r²SCAN+rVV10 single point on a slab in our DFT code, with a search for lower electronic states, 2 runs (125 to 161 atoms): 453 to 794 s each on 16 vCPUs (Intel Xeon).", "optB88-vdW single point on a slab in our DFT code, with a search for lower electronic states, 2 runs (125 to 161 atoms): 133 to 312 s each on 16 vCPUs (AMD EPYC, Intel Xeon).", "RPBE single point on a slab in our DFT code, with a search for lower electronic states, 2 runs (125 to 161 atoms): 109 to 153 s each on 16 vCPUs (AMD EPYC).", "rev-vdW-DF2 force constants of an adsorbate by finite differences in our DFT code, 6 runs (161 atoms): 1,592 to 3,320 s each on 16 vCPUs (AMD EPYC, Intel Xeon)."]}